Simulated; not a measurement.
{"property": "capture of carriers at a defect's level", "host": "wurtzite GaN", "formula": "GaN", "space_group": "P6_3mc", "defect": "B on a site of Ga next to an interstitial Be", "symbol": "B_Ga–Be_i", "level": "(+1/0)", "method": "Every value is calculated by DFT, and not measured, in our plane-wave PAW DFT code. Each is under its method's name: the screened hybrid HSE06; DD-r²SCAN, which is r²SCAN with a share of 1/ε∞ = 0.184 of unscreened exact exchange; the middle-range hybrid HISS; or plain r²SCAN, whose gap is too narrow. The cell has 156 sites, on r²SCAN's lattice, with one mean-value k-point and smooth cutoffs centred on 480 eV (HSE06 and HISS) and 510 eV (DD-r²SCAN and r²SCAN). Each charge's start came from a search of many sites, shapes and spins in r²SCAN and HSE06, on an earlier build. HSE06 relaxed those starts. To find two states that a downhill path joins, one charge's structure is then given the other charge and relaxed. Each method relaxed both states at those spins, and followed each along the line through the minima, with closed shells kept unpolarised. Lower electronic states were searched for at both minima's structures, and not at the other points. The points take a looser SCF tolerance than the default, which moved a test's energy by under 0.2 meV. Where the carrier leaves its orbital on the defect, the difference of the two curves is extended as a straight line. Levels have Kumagai and Oba's correction (Phys. Rev. B 89, 195205), and count from that method's own band edges. The ions beyond the cell are added, as a second vibration that a point charge displaces, to the relaxation energies, Huang–Rhys factors, light, barriers and cross-sections. Cross-sections follow Alkauskas, Yan and Van de Walle (Phys. Rev. B 90, 075202), on each method's anharmonic curves. All take HSE06's electron–phonon coupling with the bands within 26 meV of the edge, uncorrected for the cell's charge, and a point charge's Sommerfeld factor at HSE06's harmonic mean mass. That analysis is by our own code. There is no spin–orbit coupling, dispersion term, vibrational entropy or narrowing of the gap by vibrations.", "lab_check": {"result": "This kind missed most of the marks that were set before it was compared with measurements. Only its levels passed. The figures are HSE06's, mostly for Si, Ge and GaN, and no gate oxide or silicon nitride was checked.", "levels": "Passed in HSE06 and DD-r²SCAN, and missed in the other two. 55 of 57 were found, and missed by 0.13 eV on average (10% of the gap), and by up to 0.67. DD-r²SCAN's missed by 0.13, HISS's by 0.18 and r²SCAN's by 0.28. Differences within a host missed by 0.14 eV, which is 90% of their mean size, though those over 0.2 eV had the right sign in 93% of pairs. The only three in oxides (Ga₂O₃ and ZnO) were all about 0.4 eV too shallow (34 to 71% of their depth). HSE06's gaps of GaN and AlN are 8% too narrow, and the other hybrids' 5 to 16% too wide. Oxides' gaps may be further off.", "relaxation_energies": "Missed. 20 were too large by 0.17 eV on average (53% of the measured mean), as an offset and not a factor, and the other hybrids' were larger still. In GaN about 0.07 eV of that comes from how the measured ones are defined. Changes within a host were good to 28%, and those over 0.1 eV had the right sign in 96% of pairs. Ten phonon energies were 37% too low, largely as they leave out the ions beyond the cell.", "light": "Missed. All 16 energies were too low, by 0.45 eV on average (17%; DD-r²SCAN's missed by 12% and HISS's by 11%) and by up to 1.3 in ZnO, though changes over 0.2 eV within a host all had the right sign. Ten widths in GaN were within 11% on average, but their order was unreliable.", "cross_sections": "Missed badly. 30 of 44 got a value. The 16 that release under three times their relaxation energy were off by a median factor of 10, and by up to 10⁵. The other 14 were off by a median factor of about 6,000, and by up to 10¹⁰ or more, nearly all too low, as were all 7 at attractive centres.", "barriers": "Missed. The cross-sections' own had a value for only 11, which missed by 0.02 eV on average, or as much as their size. Of the 16 classical barriers on the curves, 8 were under 0.1 eV, and the rest were 0.12 to 2.3 eV. So a high barrier or a small cross-section here doesn't show that the real capture is slow."}, "known_error": "A random sample, of 69 levels of 25 defects, was repeated in HSE06 in a cell about twice as large, at one k-point. In gaps over 2 eV the levels moved by 0.3% of the gap on average, the relaxation energies by 1.5% of their mean and the barriers by 5% of theirs. In narrower gaps those were 1.3%, 7% and 27%, the last mostly in a few cases. Cross-sections typically moved under twofold, but at worst by over 10⁵ (in Ge). By the later, fuller set of those repeats, about one in nine distances between the minima, and one in seven Huang–Rhys factors, moved by 10% or more. Searching 26 crossings in all coordinates changed their barriers by about 20% of their mean, and lowered 5 by over 0.1 eV. In a small cell, VASP's HSE06 repeated 172 sums of the two relaxation energies to 0.3% of their mean in the wider gaps, and to 0.5% in the narrower. In one more it ended in another electronic state, and was 55% higher. A barrier that rests on an extended curve is rough. Searching 61 defects again, with three times the random moves, found a lower state at 7 of their 183 stable charges (4%).", "definitions": "Q is the mass-weighted distance along the straight line from the higher charge's minimum (x = 0) to the lower's (x = 1). A charge's relaxation energy is its energy at the other's structure above its own minimum. Its phonon energy is from the cell's curvature along Q about that minimum, and its Huang–Rhys factor counts the phonons in its relaxation. A barrier on the curves is the least classical energy at which the two states meet, with the carrier at its band's edge. Tunnelling or a crossing off the line can make a real activation energy far lower, and a repulsive centre's field adds to it. Marcus's is (released − λ)²/4λ, for the mean relaxation energy λ, where the two are within twofold. A capture is inverted if it releases more than the final charge's relaxation energy. Light's energies are vertical ones, between the level and that band's edge. They're given where they lie in the gap and both charges keep the carrier on the defect, and don't show that it glows. A width is at half height, for a Gaussian. It takes one vibration along the line for all those in the cell, and so is narrower than they would give wherever soft and stiff ones both take part. A cross-section is for direct capture by many phonons alone, into one final structure, and is the coefficient over √(3kT/m), with the density-of-states mass. It leaves out capture through excited or hydrogen-like states, other vibrations, Auger capture and light, so a real one can be far larger. The carrier is taken to be in its band, though many oxides trap holes by themselves. A host's atom between the sites, with an empty site beside it, has sometimes just swung aside by about 1 Å, with its bonds whole. A small v is a vacancy.", "notes_with_values_in_HSE06_unless_they_name_another_method": ["Some of these results are doubtful; see the notes after them."], "band_gap_eV": {"HSE06": 3.21, "DD-r²SCAN": 3.69, "HISS": 4.06, "r²SCAN": 2.36}, "level_above_valence_band_eV": {"HSE06": 2.78, "DD-r²SCAN": 3.01, "HISS": 3.1, "r²SCAN": 2.21}, "distance_between_the_minima_u½Å": {"HSE06": 6.02, "DD-r²SCAN": 6.05, "HISS": 5.96, "r²SCAN": 6.12}, "longest_move_of_an_atom_Å": {"HSE06": 0.83, "DD-r²SCAN": 0.85, "HISS": 0.85, "r²SCAN": 0.85}, "part_of_each_relaxation_energy_from_ions_beyond_the_cell_eV": 0.14, "states": [{"charge": 1, "net_spin_μB": 1, "structure_in_HSE06": "One Be lies between the sites, with 4 N at 1.62 to 2.06 Å, 1 B at 1.89 Å and 3 Ga at 2.38 to 2.54 Å. One B lies 0.93 Å from a 4-fold site of Ga, with 3 N at 1.51 to 1.65 Å and 1 Be at 1.89 Å. Those two atoms are 1.89 Å apart.", "relaxation_energy_eV": {"HSE06": 1.65, "DD-r²SCAN": 1.66, "HISS": 1.73, "r²SCAN": 1.52}, "phonon_energy_meV": {"HSE06": 40, "DD-r²SCAN": 39, "HISS": 40, "r²SCAN": 38}, "Huang_Rhys_factor": {"HSE06": 40.0, "DD-r²SCAN": 41.0, "HISS": 41.0, "r²SCAN": 38.0}}, {"charge": 0, "net_spin_μB": 0, "structure_in_HSE06": "One Be lies 0.69 Å from a 4-fold site of Ga, with 3 N at 1.61 to 1.74 Å, 1 B at 1.95 Å and 1 Ga at 2.62 Å. One B lies between the sites, with 2 N at 1.43 to 1.59 Å, 1 Be at 1.95 Å and 2 Ga at 2.05 to 2.40 Å. Those two atoms are 1.95 Å apart. Of the host's other atoms, these have drawn apart: N–Ga from 1.95 to 2.79 Å.", "relaxation_is_a_rough_one_from_an_extended_curve_in": "DD-r²SCAN and r²SCAN", "relaxation_energy_eV": {"HSE06": 1.18, "DD-r²SCAN": 1.38, "HISS": 1.66, "r²SCAN": 1.38}, "phonon_energy_meV": {"HSE06": 37, "DD-r²SCAN": 38, "HISS": 39, "r²SCAN": 36}, "Huang_Rhys_factor": {"HSE06": 30.0, "DD-r²SCAN": 34.0, "HISS": 40.0, "r²SCAN": 36.0}}], "electron_capture": {"reaction": "B_Ga–Be_i(+1) + e⁻ → B_Ga–Be_i(0)", "centre": "attractive", "energy_released_eV": {"HSE06": 0.43, "DD-r²SCAN": 0.68, "HISS": 0.95, "r²SCAN": 0.15}, "Marcus's_barrier_eV": {"HSE06": 0.17, "DD-r²SCAN": 0.12, "HISS": 0.08, "r²SCAN": 0.29}, "absorbed_light_that_frees_the_carrier_eV": {"HSE06": 2.09, "DD-r²SCAN": 2.34, "HISS": 2.68, "r²SCAN": 1.67}, "doubts_on_the_cross_section": "An attractive centre often captures much faster through its hydrogen-like states.", "direct_multiphonon_cross_section_at_300_K_cm²": {"HSE06": 1.5e-21, "DD-r²SCAN": 1.2e-19, "HISS": 1.1e-18, "r²SCAN": 2.2e-23}, "its_range_among_the_hybrids_in_decades": 2.9, "in_HSE06": {"coupling_eV_per_u½Å": 0.086, "coupling_taken_at": "B_Ga–Be_i(0)", "Sommerfeld_factor_at_300_K": 7.4, "coefficient_at_300_K_cm³_per_s": 4e-14, "cross_section_cm²": {"150 K": "under 1e-24", "450 K": 7.7e-19}, "its_activation_energy_near_300_K_eV": 0.48}}, "hole_capture": {"reaction": "B_Ga–Be_i(0) + h⁺ → B_Ga–Be_i(+1)", "centre": "neutral", "energy_released_eV": {"HSE06": 2.78, "DD-r²SCAN": 3.01, "HISS": 3.1, "r²SCAN": 2.21}, "Marcus's_barrier_eV": {"HSE06": 0.33, "DD-r²SCAN": 0.36, "HISS": 0.29, "r²SCAN": 0.1}, "emitted_light_eV": {"HSE06": 1.13, "DD-r²SCAN": 1.35, "HISS": 1.38, "r²SCAN": 0.69}, "its_width_at_0_K_eV": {"HSE06": 0.39, "DD-r²SCAN": 0.39, "HISS": 0.41, "r²SCAN": 0.37}, "doubts_on_the_cross_section": "In r²SCAN the curves cross close to the minimum at which the coupling was taken, where a coupling that is linear in the move vanishes, so the cross-section may be off tenfold or more, mostly by being too small.", "direct_multiphonon_cross_section_at_300_K_cm²": {"HSE06": 8.2e-22, "DD-r²SCAN": 1.2e-23, "HISS": 1.4e-23, "r²SCAN": 5.4e-19}, "its_range_among_the_hybrids_in_decades": 1.8, "in_HSE06": {"coupling_eV_per_u½Å": 0.014, "coupling_taken_at": "B_Ga–Be_i(0)", "Sommerfeld_factor_at_300_K": 1.0, "coefficient_at_300_K_cm³_per_s": 8.3e-15, "cross_section_cm²": {"150 K": 3e-22, "450 K": 3.1e-21}, "its_activation_energy_near_300_K_eV": 0.07}}, "agreement_between_methods": {"the_level_lies": {"in the gap's upper half": "HSE06, DD-r²SCAN, HISS and r²SCAN"}, "the_lower_barrier_on_the_curves_is": {"the electron's": "HSE06, DD-r²SCAN and HISS", "the hole's": "r²SCAN"}, "the_electron's_capture_is": {"not inverted": "HSE06, DD-r²SCAN, HISS and r²SCAN"}, "the_hole's_capture_is": {"inverted": "HSE06, DD-r²SCAN, HISS and r²SCAN"}, "range_of_λ_among_the_hybrids_as_percent_of_its_mean": 18}, "atoms_in_HSE06": {"orbital_that_takes_the_carrier": "By Löwdin's projections at x = 0.43 and one k-point, which can make like atoms differ, it has 33% on B1 (mostly p), 13% on N4 (mostly p), 9% on Ga3 (mostly p) and 6% on N6 (mostly p), and 7% on the half of the atoms that is furthest from the defect.", "bonds_and_near_distances_that_change_most_Å_from_+1_to_0": ["N3–B1 1.644 → 2.579", "N5–Be1 2.058 → 2.768", "N4–Ga3 2.081 → 2.786", "Ga3–B1 2.503 → 2.052", "Ga4–Be1 2.540 → 2.963", "Ga5–B1 2.702 → 2.395"], "columns": "atom | place at x = 0, in Å from the defect's middle | move to x = 1, in Å | moments at x = 0 and 1, in μB | Bader charges likewise", "nearest_atoms": ["Be1 | 0.48 -0.28 -0.76 | 0.18 0.15 0.54 | 0.02 0.00 | 1.71 1.71", "B1 | -0.48 0.28 0.76 | -0.52 -0.65 -0.01 | 0.36 0.00 | 1.57 1.17", "N1 | 0.09 -0.04 2.12 | -0.12 -0.14 -0.13 | 0.04 0.00 | -1.87 -1.86", "N2 | 1.86 -1.08 -0.46 | 0.13 0.05 0.06 | 0.00 0.00 | -1.89 -1.89", "N3 | 0.21 1.41 -0.22 | 0.08 0.16 -0.15 | 0.07 0.00 | -1.97 -1.84", "N4 | -1.11 -0.88 -0.22 | 0.43 -0.28 -0.17 | 0.07 0.00 | -1.97 -2.10", "N5 | 0.28 -0.16 -2.80 | 0.01 0.03 -0.16 | 0.01 0.00 | -1.80 -1.70", "Ga1 | 1.98 -1.14 -2.40 | -0.09 0.09 0.06 | 0.00 0.00 | 1.68 1.68", "Ga2 | -1.41 2.57 0.35 | 0.08 -0.03 -0.07 | 0.06 0.00 | 1.67 1.69", "Ga3 | -2.93 -0.06 0.35 | -0.07 0.10 0.20 | 0.06 0.00 | 1.68 1.41", "Ga4 | -1.38 -1.05 -2.30 | 0.11 0.00 0.03 | 0.01 0.00 | 1.67 1.69", "Ga5 | -1.42 -1.04 2.93 | -0.13 -0.03 0.05 | 0.01 0.00 | 1.69 1.67", "N6 | -3.00 -0.13 2.29 | -0.15 0.05 0.23 | 0.02 0.00 | -1.68 -1.69", "N7 | -3.01 1.74 -0.35 | -0.01 0.05 0.02 | 0.03 0.00 | -1.68 -1.68"]}, "curves_in_HSE06": {"columns": "x | Q in u½Å | the cell's energy in eV above its own minimum, of B_Ga–Be_i(+1) | of B_Ga–Be_i(0). Brackets mark a point that the curve leaves out, as one charge's electrons are changing their state there or before it, and a dash one that wasn't obtained.", "points": ["-0.46 | -2.77 | 2.647 | (3.513)", "-0.36 | -2.18 | 1.441 | (2.389)", "-0.26 | -1.55 | 0.630 | (1.652)", "-0.18 | -1.06 | 0.266 | (1.320)", "0.00 | 0.00 | 0.000 | (1.036)", "0.14 | 0.86 | 0.105 | (1.033)", "0.29 | 1.72 | 0.321 | 1.039", "0.43 | 2.58 | 0.546 | 0.927", "0.57 | 3.44 | 0.741 | 0.679", "0.71 | 4.30 | 0.929 | 0.371", "0.86 | 5.16 | 1.163 | 0.109", "1.00 | 6.02 | 1.509 | 0.000", "1.17 | 7.03 | 2.149 | 0.192", "1.29 | 7.78 | 2.830 | 0.616", "1.43 | 8.62 | 3.825 | 1.402", "1.58 | 9.52 | 5.144 | 2.586"]}, "host_crystal": {"primitive_cell_Å": ["3.1839 0.0000 0.0000", "-1.5920 2.7574 0.0000", "0.0000 0.0000 5.1846"], "supercell_matrix": [[3, -1, 1], [-2, -3, 2], [1, -2, -2]], "nearest_image_Å": 12.6, "means_over_directions_in_r²SCAN": {"optical_permittivity": 5.43, "static_permittivity": 9.95, "mean_longitudinal_optical_phonon_meV": 91}, "masses_of_one_band_and_valley_in_HSE06": {"electron": {"density_of_states": 0.2, "harmonic_mean": 0.2}, "hole": {"density_of_states": 1.4, "harmonic_mean": 0.51}}}, "notes_on_the_results": {"notes_with_values_in_HSE06_unless_they_name_another_method": ["B_Ga–Be_i(+1) is never the lowest charge (a negative U), by at least 0.25 eV: +2 and 0 are equal at 2.88 eV from the valence band's edge.", "This B_Ga–Be_i(0) lies 0.15 eV above the lowest that was found at that charge, and so is metastable. The level between the two charges' lowest states is at 2.63 eV from the valence band's edge.", "In B_Ga–Be_i(0), B has left its site.", "At the other charge's structure B_Ga–Be_i(0) has a lower electronic state than the one whose values are given: by 0.17 eV in HSE06 (net spin 0 μB) and 0.17 eV in HISS (net spin 0 μB).", "In B_Ga–Be_i(0) an atom has taken another's site.", "In HSE06 the relaxation energy of B_Ga–Be_i(0) is from a calculated point that the curves leave out, where the carrier has partly spread. The extended curve passes above it, at 1.41 eV, since the spreading lowers that point and the extension can overshoot.", "In HSE06, DD-r²SCAN, HISS and r²SCAN an atom moves by over 0.6 Å, so one straight vibration describes the change only roughly."]}, "run_times": ["HSE06 relaxation and search for lower electronic states in our DFT code, 4 runs (157 atoms): 23 to 38 s each on one H100.", "HSE06 in our DFT code: both charges' relaxations, the points of both curves, and the searches for lower electronic states (157 atoms): 221 s on one H100.", "HSE06 relaxation of the perfect supercell, and band edges in the primitive cell, in our DFT code (156 atoms): 19 s on one H200.", "HSE06 electron–phonon couplings with the band edges in our DFT code (157 atoms): 55 s on one H100.", "DD-r²SCAN in our DFT code: both charges' relaxations, the points of both curves, and the searches for lower electronic states (157 atoms): 260 s on one H100.", "DD-r²SCAN relaxation of the perfect supercell, and band edges in the primitive cell, in our DFT code (156 atoms): 17 s on one H200.", "HISS in our DFT code: both charges' relaxations, the points of both curves, and the searches for lower electronic states (157 atoms): 260 s on one H100.", "HISS relaxation of the perfect supercell, and band edges in the primitive cell, in our DFT code (156 atoms): 28 s on one H200.", "r²SCAN in our DFT code: both charges' relaxations, the points of both curves, and the searches for lower electronic states (157 atoms): 971 s on 32 vCPUs (Intel Xeon 6975P-C).", "r²SCAN relaxation of the perfect supercell, and band edges in the primitive cell, in our DFT code (156 atoms): 12 s on one H200."]}